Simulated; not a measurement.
{"formula": "Ni5PdP2", "space_group": "Immm", "property": "Bader charges", "method": {"name": "r²SCAN, with Bader's analysis of the density", "program": "our DFT code", "known_error": "In our tests on over 100 crystals, our DFT code's and VASP's mean charges of an element differed by 0.01 e in the median, and by about 0.3 e at most, in perchlorates, where our DFT code's match a calculation with all the electrons."}, "notes": ["Sites are numbered by element in the order of the structure's list, and are given only where an element's atoms differ by 0.05 e or more.", "A Bader charge is not an oxidation state: in a salt it's usually smaller, and in an alloy it also counts how the atoms share the space.", "Our own script averages the atoms' charges, and gives any maximum of the density on a bond between two like atoms of a non-metal or metalloid to those atoms.", "Electrons between the atoms, as in an electride, count as an atom's unless the density has a maximum there."], "values": {"mean_charges_e": {"Ni": 0.11, "Pd": 0.05, "P": -0.3}, "charges_of_unlike_sites_e": {"Ni1": 0.01, "Ni2": 0.13}, "mean_basin_volumes_Å3": {"Ni": 10.4, "Pd": 16.2, "P": 12.4}}, "structure": {"cell": {"a": 3.383, "b": 6.499, "c": 8.473}, "sites": [["Ni", "2a", 0, 0, 0], ["Ni", "8l", 0, 0.306, 0.3503], ["Pd", "2d", 0.5, 0, 0.5], ["P", "4i", 0, 0, 0.258]], "relaxed_in": "r²SCAN", "starting_structure": "a calculated one from the Alexandria database"}, "ground_state": {"method": "r²SCAN", "program": "our DFT code", "energy_above_hull_meV_per_atom": 68, "magnetic_order": "none"}, "run_times": {"this_property": ["Our DFT code, r²SCAN single point with Bader charges (8 atoms, 1,152 k-points): 74 s on 4 vCPUs (Intel Xeon)."]}}